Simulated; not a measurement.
{"formula": "Cu2MnIn", "space_group": "Fm-3m", "property": "relaxed structure and formation energy", "method": {"name": "r²SCAN", "program": "dft", "known_error": "On magnetic metals in our tests, it missed measured formation enthalpies by 0.08 eV per atom and volumes by 2% on average. Its competing phases and elements may have used any of our builds. Put on one zero, their energies agreed within 0.13 meV per atom in nine of ten, but about one magnetic run in fifty ended in another state."}, "notes": ["The hull is built from a list of measured and predicted phases of these elements, in the same method. Most of those were relaxed by a learned potential and then loosely by DFT, which in a few left the potential's cell as it was.", "In our tests the cohesive energies of 22 transition metals missed by 0.4 eV per atom on average, and a compound carries its elements' errors in proportion.", "The states at the Fermi level are averaged over about 0.1 eV.", "Our list of phases has no other structure of this formula, so none was compared.", "r²SCAN can give a metal moments that are too large, or that the real one lacks, and can choose the wrong order."], "structure": {"cell": {"a": 6.171}, "sites": [["Cu", "8c", 0.25, 0.25, 0.25], ["Mn", "4a", 0, 0, 0], ["In", "4b", 0.5, 0.5, 0.5]], "relaxed_in": "r²SCAN", "before_relaxation": {"source": "a calculated one from the Alexandria database", "space_group": "I4/mmm", "cell": {"a": 4.225, "c": 6.687}, "sites": [["Cu", "4d", 0, 0.5, 0.25], ["Mn", "2a", 0, 0, 0], ["In", "2b", 0, 0, 0.5]]}}, "values": {"formation_energy_eV_per_atom": -0.055, "energy_above_hull_meV_per_atom": 25, "cohesive_energy_eV_per_atom": 3.41, "band_gap_eV": 0.0, "states_at_fermi_level_per_eV_per_atom": 0.34, "unenhanced_sommerfeld_coefficient_mJ_per_K2_per_mol_of_atoms": 0.79, "density_g_per_cm3": 8.39, "volume_Å3_per_atom": 14.69, "magnetic_order": "ferromagnetic", "kind_of_order_is_decided_in_this_method": true, "net_moment_μB_per_formula_unit": 4.02, "dimensions_of_bonding": 3, "is_polar": false, "nearest_neighbours_Å": {"Cu–In": 2.67, "Cu–Mn": 2.67}, "neighbours": {"Cu": "4 Mn at 2.67 Å, 4 In at 2.67 Å and 6 Cu at 3.09 Å", "Mn": "8 Cu at 2.67 Å and 6 In at 3.09 Å", "In": "8 Cu at 2.67 Å and 6 Mn at 3.09 Å"}, "lowest_mixture_of_other_formulas": [{"formula": "MnCu4In", "space_group": "P6_3mc", "share_of_atoms": 0.5, "formation_energy_eV_per_atom": -0.062, "structure_is_from": "the Materials Project"}, {"formula": "CuIn2", "space_group": "Fm-3m", "share_of_atoms": 0.25, "formation_energy_eV_per_atom": -0.078, "structure_is_by_analogy": true}, {"formula": "Mn2Cu", "space_group": "I4/mmm", "share_of_atoms": 0.25, "formation_energy_eV_per_atom": -0.118, "structure_is_from": "our own calculations"}], "energy_above_that_mixture_meV_per_atom": 25}, "measured": ["Measured at an unlisted temperature: a = 6.187 Å (Physica Status Solidi, Sectio A: Applied Research 3, 959, 1970; COD 1524976). The relaxed volume is 0.8% smaller.", "Measured: density 8.24 g/cm³ (Heusler).", "Measured: saturation moment per atom 0.988 μB (Heusler, 0 K).", "Measured: saturation moment per atom 1 μB.", "Measured: volume 14.80 Å³/atom (diffraction).", "Measured: volume 15.02 Å³/atom (diffraction)."], "notes_on_the_results": {"notes": ["DFT reaches this structure both by itself and after a learned potential has taken the relaxation's first steps. No distortion of lower symmetry was looked for, except any that an order of spins or orbitals brings, so the crystal may be unstable against one.", "The crystal's relaxation began in space group I4/mmm with 4 atoms in the primitive cell, and ended within 0.03 Å of the higher symmetry of space group Fm-3m.", "The formation energy is relative to fcc Cu, antiferromagnetic δ-Mn (lower in r²SCAN than its usual form) and tetragonal In.", "The relaxed crystal is itself among the listed phases, one from the Materials Project, and the Materials Project or the COD lists a sample in its space group."]}, "run_times": {"relaxation_and_ground_state": ["The learned potential PET-OMat, first guess at the structure, which DFT may not use (4 atoms): 7 s on 4 vCPUs (AMD EPYC).", "r²SCAN single point, 15 runs (spin-polarised): from 9 s (4 atoms, 144 k-points) to 32 s (8 atoms, 720 k-points) on 4 vCPUs (Intel Xeon), summing to 3.9 min.", "r²SCAN single point, 5 runs (spin-polarised, light settings): from 5 s to 33 s (both of those: 16 atoms, 256 k-points) on 16 vCPUs, summing to 81 s.", "r²SCAN relaxation, 3 runs (4 atoms, spin-polarised): from 10 s (6×6×6 k-mesh, 4 steps) to 29 s (576 k-points, 8 steps) on 4 vCPUs (Intel Xeon), summing to 57 s.", "r²SCAN relaxation, 6 runs (spin-polarised): from 17 s (8 atoms, 300 k-points, 7 steps) to 49 s (8 atoms, 360 k-points, 12 steps) on 16 vCPUs, summing to 3.0 min.", "r²SCAN single point with band energies (4 atoms, 15×15×15 k-mesh, bands at 132 k-points, spin-polarised): 17 s on 4 vCPUs (Intel Xeon).", "Together these used 90 vCPU-minutes."]}}